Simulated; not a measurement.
{"formula": "PbAc2NiO6", "space_group": "C2/m", "property": "magnetic ground state among collinear orders", "method": {"name": "r²SCAN+U (U = 2.4 eV on Ni)", "program": "dft", "known_error": "On oxides and halides with a U in our tests, it told rightly whether a magnet has a net moment or is an antiferromagnet in 158 of 184, missed measured ordered moments by 0.3 μB on average, and gave an order to 10 of 11 that really have none."}, "notes": ["The moments are spins alone, and a site's is that within a sphere whose radius is about 0.4 of its atom's shortest bond.", "The values with spin–orbit coupling rest on a further run, with no atom moved and the spins started along c. All the others leave it out.", "In our tests on oxides of divalent Mn or Ni, the gap in r²SCAN with a U was mostly too narrow, by up to 1.8 eV."], "caution": "Some of these results are doubtful; see the notes after them.", "values": {"magnetic_order": "antiferromagnetic", "kind_of_order_is_decided_in_this_method": true, "net_moment_μB_per_formula_unit": 0.0, "site_moments_μB": {"Ni": [1.67, -1.67]}, "with_spin_orbit": {"sizes_of_spin_moments_μB": {"Ni": 1.67}}, "without_it_on_the_same_k_points": {"sizes_of_spin_moments_μB": {"Ni": 1.67}}, "list_of_orders": [{"order": "the ground state's order (spins opposed in all of the Ni–Ni pairs at 5.79 Å, half at 5.82 Å, half at 5.88 Å and all at 5.91 Å)", "energy_meV_per_magnetic_atom": -21}, {"order": "spins opposed in none of the Ni–Ni pairs at 5.79 Å, all at 5.82 Å, all at 5.88 Å and none at 5.91 Å", "energy_meV_per_magnetic_atom": -17.2}, {"order": "spins opposed in all of the Ni–Ni pairs at 5.79 Å, half at 5.82 Å, half at 5.88 Å and none at 5.91 Å", "energy_meV_per_magnetic_atom": -14.2}, {"order": "spins opposed in none of the Ni–Ni pairs at 5.79 Å, all at 5.82 Å, none at 5.88 Å and all at 5.91 Å", "energy_meV_per_magnetic_atom": -10.3}, {"order": "parallel spins", "energy_meV_per_magnetic_atom": 0}]}, "structure": {"cell": {"a": 10.094, "b": 5.79, "c": 5.903, "beta": 124.93}, "sites": [["Pb", "2a", 0, 0, 0], ["Ni", "2d", 0, 0.5, 0.5], ["Ac", "4i", 0.2474, 0, 0.7354], ["O", "4i", 0.2544, 0, 0.1635], ["O", "8j", 0.0528, 0.2549, 0.309]], "relaxed_in": "r²SCAN+U (U = 2.4 eV on Ni)", "starting_structure": "a calculated one from the Alexandria database"}, "ground_state": {"method": "r²SCAN+U", "program": "dft", "energy_above_hull_meV_per_atom": 26}, "notes_on_the_results": {"notes": ["By their coarse meshes of k-points, the list's energies can be several meV off.", "Spins are opposed in all of the Ni–Ni pairs at 5.79 Å and in half at 5.82 Å. The spins form alternating (1 1 −1) layers, 4.1 Å apart.", "This is the lowest state found from seven collinear starts. The list's distances and energies, per Ni, are from rougher runs with fewer k-points, on the structure relaxed from parallel spins. With the two compared states relaxed and with the full k-points, this state lies 21 meV per Ni below parallel spins. The list leaves out further states, from −9.7 up."]}}